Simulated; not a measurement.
{"formula": "ZnAl10O16", "space_group": "R3m", "property": "point defect", "of": {"defect": "Zn vacancy"}, "method": {"name": "r²SCAN supercell at one k-point, searched from several starting structures in PBEsol, corrected for its size, and set against HSE06's band edges", "program": "VASP 6.6.1, with our DFT code for the band edges and the permittivity, and pydefect 0.10.1 for the correction", "known_error": "This sort of defect wasn't checked systematically, but donors' levels deeper than 0.1 eV were 0.4 eV from measured ones on average, and anion vacancies' 0.6 eV, and localised holes were up to 0.8 eV too deep; formation energies were 0.5 eV off for Schottky and Frenkel pairs, nearly all in halides, and a like calculation of neutral oxygen vacancies was 0.8 eV off."}, "notes": ["Charges from +4 to −2 were calculated, in a supercell of 81 atoms whose images lie 9.6 Å apart. There, at one mean-value k-point, away from Γ, VASP relaxed 35 defect structures with PBEsol, and then, with r²SCAN, the best at each charge that the defect held. A relaxation stops, often at its first step in the second functional, once it is predicted to gain under 4 meV more in the first or 8 meV in the second, and that gain is counted. One that runs out of steps may have up to 50 meV left. The size correction (after Kumagai and Oba) uses a static permittivity of 8.4 to 8.6 by axis.", "At a charge of 0 or above, the vacancy's holes can bond the anions around it in many ways. So further starting structures brought those anions together, or moved one towards the empty site. The most promising new structures, if any, were also relaxed in r²SCAN, and count where it finds them clearly lower. A still lower one isn't ruled out.", "But for a few atoms, the crystal's cell is nearly 2 copies of a smaller one. The smaller cell's bands and phonon branches are folded into this one's zone, so a gap may be direct, or a state or mode lie at Γ, only by that folding.", "The remaining notes are on the crystal's structure and ground state.", "The gap in r²SCAN is typically 20 to 30% too narrow, by our tests."], "caution": "Some of these results are doubtful; see the notes after them.", "structure": {"cell": {"a": 5.656, "c": 27.116}, "sites": [["Zn", "3a", 0, 0, 0.0002], ["Al", "3a", 0, 0, 0.1185], ["Al", "3a", 0, 0, 0.3118], ["Al", "3a", 0, 0, 0.5001], ["Al", "3a", 0, 0, 0.6213], ["Al", "9b", 0.1615, 0.8385, 0.8895], ["Al", "9b", 0.1686, 0.8314, 0.3968], ["O", "3a", 0, 0, 0.1874], ["O", "3a", 0, 0, 0.4344], ["O", "3a", 0, 0, 0.6878], ["O", "3a", 0, 0, 0.9273], ["O", "9b", 0.1542, 0.8458, 0.2676], ["O", "9b", 0.165, 0.835, 0.7629], ["O", "9b", 0.166, 0.834, 0.5237], ["O", "9b", 0.1875, 0.8125, 0.0217]], "relaxed_in": "r²SCAN", "starting_structure": "a calculated one from the Materials Project"}, "values": {"host_band_gap_eV": 6.41, "stable_charges": null, "transition_levels": [{"charges": "0/-1", "above_valence_band_eV": null, "below_conduction_band_eV": null}, {"charges": "-1/-2", "above_valence_band_eV": 2.67, "below_conduction_band_eV": 3.73, "kind": "hole localised at the defect"}], "formation_energy_with_fermi_level_at_valence_band_top_eV": {"+4": 2.08, "+2": 2.42, "0": null, "-1": 5.41, "-2": 8.08}, "formation_energy_with_fermi_level_in_mid_gap_eV": 1.67, "growth_for_these_energies": {"favours_the_defect": "most", "chemical_potentials_from_elements_at_0_K_eV": {"Zn": -2.64}, "in_equilibrium_with": ["the phases into which the crystal would decompose, in its place", "O₂ gas at 1000 K and 1 bar", "solid Al₂O₃ from the Materials Project", "solid ZnAl₂O₄ from the Materials Project"]}, "opposite_growth": {"chemical_potentials_from_elements_at_0_K_eV": {"Zn": 0.0}, "in_equilibrium_with": ["the phases into which the crystal would decompose, in its place", "elemental Zn"], "adds_to_formation_energy_eV": 2.64}, "unpaired_electrons": {"-1": 1, "-2": 0}, "capture_of_a_carrier": {"charge_before": -1, "captures": "electron", "zero_phonon_line_eV": 3.73, "relaxation_energy_eV": 1.31, "mean_phonon_energy_meV": 81, "huang_rhys_factor": 16.2, "classical_barrier_to_nonradiative_capture_eV": 1.13, "emission_peak_if_radiative_eV": 2.43, "emission_width_at_300_K_eV": 0.8}}, "ground_state": {"method": "r²SCAN", "program": "our DFT code", "energy_above_hull_meV_per_atom": 29, "magnetic_order": "none"}, "notes_on_the_results": {"notes": ["Aligned by the mean electrostatic potential, HSE06's valence-band top lies 0.93 eV below r²SCAN's, and its conduction-band bottom 0.15 eV above r²SCAN's, whose gap is 5.33 eV with the supercell's settings. Unless it is said below, a deep level stays put while those edges move, so its depth changes by that edge's shift.", "The level (0/−1) isn't given: a further hole may well be held like the one before it, but this method can't show how deeply. At the level (−1/−2) the hole is localised on a single O (one with 3 Al neighbours). Its energy is taken from the orbital that it empties, in the distorted cell with that orbital filled, since r²SCAN would spread it out, and moves with the valence-band top from r²SCAN to HSE06.", "At a charge of −2, its 4 nearest O (at first 1.93 to 1.98 Å away) move about 0.05 Å outwards. At a charge of +2, with two unpaired electrons and 48% of the atoms' spin on one O, one O atom nearby moves 2.0 Å, into the empty site, and then has 1 O at 1.34 Å. At a charge of +4, one O atom nearby moves 1.8 Å, into the empty site, and then has 2 O at 1.33 to 1.48 Å, while one other O atom moves 1.8 Å towards the site, and 4 atoms have between them formed 3 O–O bonds of 1.33 to 1.48 Å. At a charge of −1 the defect has the localised hole. 74% of its orbital is on one O, with 13% in all on two more O nearby. The first O's 3 bonds to Al, of 1.80 to 1.84 Å, lengthen by 0.09 Å.", "These energies put the crystal 29 meV per atom above its competing phases of other formulas, which is within the functional's error, so it is taken as level with them, which narrows the chemical potentials' range or fixes them.", "At a charge of −1 the defect can capture an electron from the conduction-band bottom, which frees 3.73 eV. The atoms then move, by 1.3 amu^½ Å in mass-weighted distance, and give 1.31 eV to phonons, so the emission peaks at 2.43 eV. Of that relaxation, 0.43 eV is the correction for the cell's size, mostly for the ions' polarisation beyond it. The motion and its forces are only those within the cell. By the forces that set off that motion, the phonons' mean energy is 81 meV, and so the Huang–Rhys factor is 16. That makes the band 0.77 eV wide at half its height in the cold, and 0.80 eV at 300 K. The two states' parabolas cross 1.1 eV up, which is the classical barrier to capture without light. Any error in HSE06's gap passes into these energies. Stiff modes rule the phonons' mean energy, so the Huang–Rhys factor is a lower bound. In our tests in GaN, this method's emission peaks were 0.15 to 0.9 eV too low.", "These further numbers aren't settled. A state at a charge of 0 isn't counted, since this method can't put a further, loosely held hole on the same footing as the trapped first one. If it is counted, then by r²SCAN's own states, at +4, +3, +2, +1, 0, −1 and −2, without the trapped one, (+2/−2) lies 1.41 eV above the valence-band top, and the metastable (0/−1) lies 1.58 eV above the valence-band top. A carrier in a wide orbital is counted from its band edge there, and moves with it from r²SCAN to HSE06. The energy of so spread a hole depends on the cell. At its one k-point, the perfect crystal's highest filled level lies 0.06 eV below the valence-band top.", "By this method a hole also traps itself in the perfect crystal, by 0.95 eV, so no more than the rest of its depth binds it to the defect. Whether a charge more positive than 0 is stable isn't known, since that turns on an energy that this method can't give.", "These numbers aren't settled, and are only for information. The charges that came out stable are +4, +2, −1 and −2. With the Fermi level at the valence-band top, the formation energy came out at 2.31 eV at a charge of +3, 3.89 eV at +1 and 5.16 eV or less at 0. A bound isn't a run's energy, but that of the next charge with a weakly bound carrier added. Counted from the valence-band top, the runs put the level (+4/+2) at 0.17 eV and the level (+2/−1) at 1.00 eV.", "O₂ is taken as no richer than at 1000 K and 1 bar, and all else is at 0 K. With the Fermi level less than 2.37 eV below the conduction-band bottom its energy is below zero, so it would form until it had pushed the Fermi level back.", "The size correction reaches 3.0 eV, so the energy at a charge of +4 is less sure. Each charge's spin was chosen at a k-point that splits degenerate levels, and in PBEsol unless another came close there, so a higher one may be the true one. Only the nearest neighbours are listed, so longer bonds may be left out. HSE06 often makes so wide a gap too narrow, by a few tenths of an eV or, in the widest, by over 2 eV, so levels may lie further from one edge or both than is given, and one just inside the true gap may be missed. The edges' error also passes into the formation energies of charged states, and of those with a shallow or localised carrier."]}, "run_times": {"this_property": ["Our DFT code, r²SCAN single point (27 atoms, 32 k-points): 10 s on 4 vCPUs (Intel Xeon Platinum 8488C).", "Our DFT code, HSE06 single point with band energies (27 atoms, 25 k-points, bands at 1 k-point): 41 s on 16 vCPUs (AMD EPYC).", "Our DFT code, r²SCAN single point with band energies (27 atoms, 108 k-points, bands at 4 k-points): 18 s on 4 vCPUs (AMD EPYC).", "Our DFT code, r²SCAN DFPT Γ-point phonons, permittivity and Born charges with their ground state (27 atoms, 32 k-points, further k-points of its own for the field's response): 43 s on 16 vCPUs (AMD EPYC).", "pydefect, finite-size charge corrections, 40 runs: 2 to 5 s each on 4 vCPUs (AMD EPYC), summing to 90 s.", "Its runs, timed or not, include those on the perfect crystal, and any on an element, but not those behind its hull of competing phases."]}}